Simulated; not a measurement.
{"series": "Loss of SiMe3 from Zn(SiMe3)Z as a radical, in the gas", "what_changes": "the ligand Z, which stays", "about": "These values are gathered from the members' own records, and the series may have further members that aren't given here. A pair of members is compared in the methods that have both. The methods disagree on it if two put it in opposite orders, each by more than any stated margin, and it's otherwise too close to tell if one is within that margin. Signs are counted likewise. A percentage is null where the mean size is within the margin. Agreement between methods doesn't show that they're right.", "quantities": [{"quantity": "the reaction's enthalpy at 298 K, in kJ/mol", "methods_and_checks": ["Single points, in Gaussian bases, on PBE0-D3(BJ) structures, with shared vibrational and spin–orbit terms. CCSD(T) is in a triple-zeta basis, with MP2's correction to quadruple zeta. A member may never have been made. The check that follows covers only the members that are marked as within it. On 36 measured main-group bond enthalpies (nearly all to H, halogens or alkyls, and none of them to Ga or In), ωB97M-V is off by a mean of 10 kJ/mol (3.1%), and passes the marks that were set beforehand."], "members": [{"member": "ZnH(SiMe3) (Z = H)", "note": "It's within the check.", "ωB97M-V": 285.7, "PBE0-D3(BJ)": 267.4, "r²SCAN-D4": 261.2, "ωB97M(2)": 285.4, "CCSD(T)": 293.0}, {"member": "ZnMe(SiMe3) (Z = Me)", "note": "It's within the check.", "ωB97M-V": 285.9, "PBE0-D3(BJ)": 267.6, "r²SCAN-D4": 262.1, "ωB97M(2)": 286.4, "CCSD(T)": 291.8}, {"member": "Zn(SiMe3)2 (Z = SiMe3, trimethylsilyl)", "note": "It's within the check.", "ωB97M-V": 266.9, "PBE0-D3(BJ)": 247.2, "r²SCAN-D4": 242.2, "ωB97M(2)": 267.6, "CCSD(T)": 272.7}, {"member": "Zn(SiMe3)Cl (Z = Cl)", "note": "It's within the check.", "ωB97M-V": 307.6, "PBE0-D3(BJ)": 289.3, "r²SCAN-D4": 286.3, "ωB97M(2)": 306.6, "CCSD(T)": 313.7}], "agreement": {"margin": 4.0, "all methods": {"on_each_member's_sign": {"agree": 4, "disagree": 0}, "on_each_pair's_order": {"agree": 5, "disagree": 0, "too_close_to_tell": 1}}, "PBE0-D3(BJ) against ωB97M-V": {"on_each_member's_sign": {"agree": 4, "disagree": 0}, "on_each_pair's_order": {"agree": 5, "disagree": 0, "too_close_to_tell": 1}, "mean_difference": -18.6, "mean_absolute_difference_as_percent_of_the_mean_size": 6.5, "mean_absolute_difference_in_changes_between_members_as_percent_of_their_mean_size": 3.4}, "r²SCAN-D4 against ωB97M-V": {"on_each_member's_sign": {"agree": 4, "disagree": 0}, "on_each_pair's_order": {"agree": 5, "disagree": 0, "too_close_to_tell": 1}, "mean_difference": -23.6, "mean_absolute_difference_as_percent_of_the_mean_size": 8.2, "mean_absolute_difference_in_changes_between_members_as_percent_of_their_mean_size": 8.9}, "ωB97M(2) against ωB97M-V": {"on_each_member's_sign": {"agree": 4, "disagree": 0}, "on_each_pair's_order": {"agree": 5, "disagree": 0, "too_close_to_tell": 1}, "mean_difference": -0.025, "mean_absolute_difference_as_percent_of_the_mean_size": 0.2, "mean_absolute_difference_in_changes_between_members_as_percent_of_their_mean_size": 4.8}, "CCSD(T) against ωB97M-V": {"on_each_member's_sign": {"agree": 4, "disagree": 0}, "on_each_pair's_order": {"agree": 5, "disagree": 0, "too_close_to_tell": 1}, "mean_difference": 6.28, "mean_absolute_difference_as_percent_of_the_mean_size": 2.2, "mean_absolute_difference_in_changes_between_members_as_percent_of_their_mean_size": 3.8}}}, {"quantity": "the length of the bond that breaks, in Å", "methods_and_checks": ["Relaxed in PBE0-D3(BJ), in the DFT code. On 33 measured gas-phase bond lengths, PBE0-D3(BJ) is off by a mean of 0.009 Å (0.5%), and passes the marks that were set beforehand."], "members": [{"member": "ZnH(SiMe3) (Z = H)", "PBE0-D3(BJ)": 2.376}, {"member": "ZnMe(SiMe3) (Z = Me)", "PBE0-D3(BJ)": 2.372}, {"member": "Zn(SiMe3)2 (Z = SiMe3, trimethylsilyl)", "PBE0-D3(BJ)": 2.398}, {"member": "Zn(SiMe3)Cl (Z = Cl)", "PBE0-D3(BJ)": 2.35}]}]}